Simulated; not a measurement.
{"formula": "TiCl4", "space_group": "P2_1/c", "property": "relaxed structure and ground state", "method": {"name": "revPBE+D3", "program": "dft", "in_general": "The crystal is relaxed with density functional theory in a plane-wave PAW code, using revPBE+D3, with spin. That is revPBE, a GGA functional, with the D3(BJ) correction for dispersion forces. DFT starts from a learned potential's guess (PET-MAD or PET-OMat) where that lies near the starting structure, and from the starting structure too where the guess goes far. A few collinear magnetic orders are tried wherever a moment survives, and the relaxation keeps the starting symmetry unless such an order lowers it. All this is at 0 K, for perfectly ordered crystals, without zero-point energy, spin–orbit coupling or a Hubbard U."}, "values": {"volume_Å3_per_atom": 28.78, "density_g_per_cm3": 2.19, "formation_energy_eV_per_atom": -1.639, "band_gap_eV": 3.26, "least_direct_gap_eV": 3.29, "magnetic_order": "none"}, "structure": {"cell": {"a": 9.563, "b": 6.429, "c": 9.567, "beta": 101.9}, "sites": [["Ti", "4e", 0.2495, 0.0795, 0.3707], ["Cl", "4e", 0.0666, 0.0784, 0.1914], ["Cl", "4e", 0.191, 0.5801, 0.0516], ["Cl", "4e", 0.3113, 0.1002, 0.9291], ["Cl", "4e", 0.4271, 0.5828, 0.8068]], "relaxed_in": "revPBE+D3", "starting_structure": "a measured one from the Crystallography Open Database", "before_relaxation": {"space_group": "P2_1/c", "cell": {"a": 9.67, "b": 6.474, "c": 9.682, "beta": 102.17}, "sites": [["Ti", "4e", 0.2491, 0.0767, 0.3667], ["Cl", "4e", 0.0686, 0.0749, 0.1911], ["Cl", "4e", 0.1932, 0.5797, 0.0447], ["Cl", "4e", 0.3102, 0.1077, 0.9235], ["Cl", "4e", 0.4228, 0.5833, 0.8043]]}}, "measured": ["Measured at 150 K: a = 9.670 Å, b = 6.474 Å, c = 9.682 Å and β = 102.17° (Dawson et al., Acta Crystallographica E, 2002; COD 2201249). The relaxed volume is 2.9% smaller. In the measured cell, the relaxed fractional coordinates put every atom within 0.08 Å of its measured place."], "notes_on_the_results": {"notes": ["Relaxed TiCl₄: space group P2_1/c, 20 atoms in the primitive cell, 28.78 Å³ per atom, 2.19 g/cm³", "Neighbours: Ti has 4 Cl (3 at 2.18 and 1 at 2.19 Å) [TiCl₄ tetrahedron]. Cl1 has 1 Ti at 2.18 Å. Cl2 has 1 Ti at 2.18 Å. Cl3 has 1 Ti at 2.18 Å. Cl4 has 1 Ti at 2.19 Å.", "The strongest bonds, judged by their lengths, form separate TiCl₄ groups, and the shortest contact between those is Cl–Cl at 3.67 Å.", "Formation energy: −1.639 eV per atom, from ω-Ti (space group P6/mmm; revPBE+D3 puts this form 19 meV per atom lower than hcp Ti) and Cl₂ molecules.", "Magnetism: no moments survive from a start with parallel spins.", "Band gap (revPBE+D3): 3.26 eV, indirect, from a point near k = (0.39, 0, 0.23) to the zone-boundary point k = (0, 0.5, 0.5). The least direct gap is 3.29 eV, at a point near k = (0, 0.43, 0). Here k is in the reciprocal axes of the conventional cell."]}, "run_times": {"this_calculation": ["revPBE+D3 single point (20 atoms, 18 k-points, spin-polarised): 12 s on 4 vCPUs (AMD EPYC).", "revPBE+D3 relaxation, 2 runs (20 atoms): 6 s (18 k-points, 7 steps) and 8 s (72 k-points, 2 steps) on 16 vCPUs.", "revPBE+D3 single point with band energies, 2 runs (20 atoms, 18 k-points): 8 s (bands at 57 k-points) and 10 s (bands at 68 k-points) on 16 vCPUs (AMD EPYC).", "revPBE+D3 single point with band energies, 2 runs (20 atoms, 18 k-points): 6 s (bands at 5 k-points) and 11 s (bands at 20 k-points) on 4 vCPUs (AMD EPYC).", "s-dftd3, D3 dispersion energies at several volumes (20 atoms): 1 s on 4 vCPUs (AMD EPYC).", "Together these used 11 vCPU-minutes."]}}